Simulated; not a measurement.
{"formula": "InAl7N8", "space_group": "Cm", "property": "point defect", "of": {"defect": "Mg on Al's site", "site": ["Al", "2a", 0.0872, 0, 0.6678]}, "method": {"name": "r²SCAN supercell at one k-point, searched from several starting structures in PBEsol, corrected for its size, and set against HSE06's band edges, with the energies of the states that are stable or nearly so from a larger supercell of 128 atoms", "program": "VASP 6.6.1, with our DFT code for the band edges and the permittivity, and pydefect 0.10.1 for the correction", "known_error": "Twenty-four acceptors' levels were 0.26 eV from measured ones on average, and mostly too deep, and localised holes were up to 0.8 eV too deep; formation energies were 0.5 eV off for Schottky and Frenkel pairs, nearly all in halides, and a like calculation of neutral oxygen vacancies was 0.8 eV off; those tests had no larger supercell, with which 21 acceptors' error fell from 0.22 to 0.16 eV."}, "notes": ["The remaining notes are on the crystal's structure and ground state.", "The gap in r²SCAN is typically 20 to 30% too narrow, by our tests."], "caution": "Some of these results are doubtful; see the notes after them.", "structure": {"cell": {"a": 10.17, "b": 6.314, "c": 7.463, "beta": 132.77}, "sites": [["In", "2a", 0, 0, 0], ["Al", "2a", 0.0872, 0, 0.6678], ["Al", "2a", 0.5007, 0, 0.0077], ["Al", "2a", 0.5767, 0, 0.6676], ["Al", "4b", 0.2497, 0.2528, 0.5039], ["Al", "4b", 0.3372, 0.2498, 0.1753], ["N", "2a", 0.2086, 0, 0.0022], ["N", "2a", 0.277, 0, 0.6696], ["N", "2a", 0.6919, 0, 0.0059], ["N", "2a", 0.7505, 0, 0.6437], ["N", "4b", 0.0273, 0.2674, 0.1858], ["N", "4b", 0.4389, 0.2528, 0.5055]], "relaxed_in": "r²SCAN", "starting_structure": "an ordered model of a disordered alloy, made by putting other elements into a structure from the Materials Project or the Crystallography Open Database and relaxing it with the learned potential PET-OMat"}, "values": {"host_band_gap_eV": 4.53, "stable_charges": [0, -1], "further_charges_may_be_stable": true, "transition_levels": [{"charges": "0/-1", "above_valence_band_eV": 0.88, "below_conduction_band_eV": 3.65}], "formation_energy_with_fermi_level_at_valence_band_top_eV": {"0": 1.61, "-1": 2.49}, "formation_energy_with_fermi_level_in_mid_gap_eV": 0.23, "growth_for_these_energies": {"chemical_potentials_from_elements_at_0_K_eV": {"Mg": -1.4, "Al": -3.06}, "in_equilibrium_with": ["the phases into which the crystal would decompose, in its place", "elemental In", "solid AlN from the Materials Project", "solid Mg₃N₂ from the Materials Project"]}, "unpaired_electrons": {"0": 1, "-1": 0}}, "ground_state": {"method": "r²SCAN", "program": "our DFT code", "energy_above_hull_meV_per_atom": 46, "magnetic_order": "none"}, "notes_on_the_results": {"notes": ["Charges from +1 to −1 were calculated, in a supercell of 64 atoms whose images lie 9.8 Å apart. There, at one mean-value k-point, away from Γ, VASP relaxed 45 defect structures with PBEsol, and then, with r²SCAN, the best at each charge that the defect held. A relaxation stops, often at its first step in the second functional, once it is predicted to gain under 4 meV more in the first or 8 meV in the second, and that gain is counted. One that runs out of steps may have up to 50 meV left. The size correction (after Kumagai and Oba) uses a static permittivity of 8.2 to 9.5 by axis. Each of three sites of Al had its own search through the charges. The numbers here are for the site Al1, on which the defect costs least in r²SCAN, to within 0.05 eV, at a charge of 0. Of the five sites that Al has, only three were calculated.", "Aligned by the mean electrostatic potential, HSE06's valence-band top lies 0.64 eV below r²SCAN's, and its conduction-band bottom 0.08 eV above r²SCAN's, whose gap is 3.81 eV with the supercell's settings. Unless it is said below, a deep level stays put while those edges move, so its depth changes by that edge's shift.", "With r²SCAN, VASP also relaxed the states that are stable or nearly so in a larger supercell, of 128 atoms whose images lie 12.0 Å apart, and corrected them likewise. That changed their energies by 0.00 eV at 0 with the hole trapped and +0.02 eV at −1. The results include those changes, while the structures, the relaxation that follows a capture and any other state's energy are the first cell's. Counting from the valence-band top, the first cell alone gave (0/−1) at 0.86 eV.", "At the level (0/−1) the hole is localised on a single N (one with 2 Al, 1 In and 1 Mg neighbours), though it is at the point of spreading. Its energy is taken from the orbital that it empties, in the distorted cell with that orbital filled, since r²SCAN would spread it out, and moves with the valence-band top from r²SCAN to HSE06. It isn't known whether the defect can turn positive, since no starting structure put a second hole into the first one's distortion.", "At a charge of −1, it has 4 N at 2.03 to 2.08 Å, where Al had 4 N at 1.89 to 1.92 Å. At a charge of 0 the defect has the localised hole. 40% of its orbital is on one N, with 24% in all on three more N and 9% on one In nearby. The first N's 2 bonds to Al, of 1.84 Å, lengthen by 0.04 Å, its bond to Mg, of 2.03 Å, lengthens by 0.09 Å, and its bond to In, of 2.09 Å, lengthens by 0.04 Å.", "By these energies the crystal can't form from N₂ at 1000 K and 1 bar (−1.03 eV for N), so, of the growths that its competing phases allow, the one that needs the least of that gas is taken, whether or not it is the best. These energies put the crystal 46 meV per atom above its competing phases of other formulas, so it is taken as level with them, which narrows the chemical potentials' range or fixes them.", "The following capture's numbers are only for information, and aren't settled, since the carrier is loosely trapped, and in GaN such a one's emission came out 0.8 eV too low. At a charge of 0 the defect can capture an electron from the conduction-band bottom, which frees 3.65 eV. The atoms then move, by 0.9 amu^½ Å in mass-weighted distance, and give 0.44 eV to phonons, so the emission peaks at 3.22 eV. Of that relaxation, 0.20 eV is the correction for the cell's size, mostly for the ions' polarisation beyond it. The motion and its forces are only those within the cell. By the forces that set off that motion, the phonons' mean energy is 73 meV, and so the Huang–Rhys factor is 5.9. That makes the band 0.42 eV wide at half its height in the cold, and 0.45 eV at 300 K. The two states' parabolas cross 6.0 eV up, which is the classical barrier to capture without light. Any error in HSE06's gap passes into these energies.", "The levels on the other sites are only for information, and are from r²SCAN's energies in the first supercell, counted from HSE06's valence-band top. On Al5 it costs 0.11 eV more in mid-gap, and has (0/−1) at 0.98 eV. On Al4 it costs 0.33 eV more in mid-gap, and has (0/−1) at 0.97 eV.", "With the Fermi level at the valence-band top, the formation energy is 3.70 eV at a charge of +1. By these runs that charge is never stable, and in a larger cell the defect may not keep it.", "With the Fermi level less than 2.04 eV below the conduction-band bottom its energy is below zero, so it would form until it had pushed the Fermi level back.", "In GaN, two holes that spread as far over their neighbours as this one still came out about 0.2 eV too deep in the larger supercell. Only the nearest neighbours are listed, so longer bonds may be left out. An element's sites are numbered in the order in which the structure lists them. HSE06 often makes so wide a gap too narrow, by a few tenths of an eV or, in the widest, by over 2 eV, so levels may lie further from one edge or both than is given, and one just inside the true gap may be missed. The edges' error also passes into the formation energies of charged states, and of those with a shallow or localised carrier."]}, "run_times": {"this_property": ["Our DFT code, r²SCAN single point (16 atoms, 63 k-points): 10 s on 4 vCPUs (AMD EPYC).", "Our DFT code, HSE06 single point (16 atoms, 32 k-points): 27 s on 16 vCPUs (AMD EPYC).", "Our DFT code, r²SCAN single point with band energies (16 atoms, 108 k-points, bands at 4 k-points): 10 s on 4 vCPUs (AMD EPYC).", "Our DFT code, r²SCAN DFPT Γ-point phonons, permittivity and Born charges with their ground state (16 atoms, 63 k-points, 63-point k-mesh for the density and further k-points of its own for the field's response): 34 s on 16 vCPUs (Intel Xeon).", "pydefect, finite-size charge corrections, 60 runs: 1 to 3 s each on 4 vCPUs, summing to 2.5 min.", "Its runs, timed or not, include those on the perfect crystal, and any on an element, but not those behind its hull of competing phases."]}}